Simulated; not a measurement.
{"formula": "La5Pd5Pt2", "space_group": "C2/m", "property": "relaxed structure and formation energy", "method": {"name": "r²SCAN", "program": "our DFT code", "known_error": "On alloys and other crystals with few anions or none in our tests, it missed measured formation enthalpies by 0.05 eV per atom and volumes by 1.5% on average. Its competing phases and elements may have used any of our builds. Put on one zero, their energies agreed within 0.13 meV per atom in nine of ten, but about one magnetic run in fifty ended in another state."}, "notes": ["The values with spin–orbit coupling rest on a further run, with no atom moved. All the others leave it out. In our tests on six compounds, our DFT code and VASP differed by 0.01 eV per atom on average in the coupling's effect on the formation energy.", "The hull is built from a list of measured and predicted phases of these elements, in the same method. Most of those were relaxed by a learned potential and then loosely by DFT, which in a few left the potential's cell as it was.", "In our tests the cohesive energies of 22 transition metals missed by 0.4 eV per atom on average, and a compound carries its elements' errors in proportion.", "The states at the Fermi level are averaged over about 0.1 eV.", "A label such as La1 counts that element's sites, in the structure's order.", "The formation energy is relative to double hcp La, fcc Pd (ferromagnetic in r²SCAN, unlike the real metal; the moments lower that metal by about 10 meV per Pd atom) and fcc Pt.", "Our list of phases has no other structure of this formula, so none was compared."], "structure": {"cell": {"a": 15.846, "b": 4.143, "c": 11.437, "beta": 129.81}, "sites": [["La", "2a", 0, 0, 0], ["La", "4i", 0.1032, 0, 0.4148], ["La", "4i", 0.2047, 0, 0.8246], ["Pd", "2d", 0, 0.5, 0.5], ["Pd", "4i", 0.2758, 0, 0.3378], ["Pd", "4i", 0.4193, 0, 0.1455], ["Pt", "4i", 0.3665, 0, 0.7472]], "relaxed_in": "r²SCAN", "before_relaxation": {"source": "a calculated one from the Alexandria database", "space_group": "C2/m", "cell": {"a": 15.895, "b": 4.177, "c": 11.428, "beta": 129.76}, "sites": [["La", "2a", 0, 0, 0], ["La", "4i", 0.1031, 0, 0.4154], ["La", "4i", 0.2064, 0, 0.8257], ["Pd", "2d", 0, 0.5, 0.5], ["Pd", "4i", 0.2746, 0, 0.3377], ["Pd", "4i", 0.4188, 0, 0.149], ["Pt", "4i", 0.3682, 0, 0.7487]]}}, "values": {"formation_energy_eV_per_atom": -0.933, "energy_above_hull_meV_per_atom": 78, "cohesive_energy_eV_per_atom": 5.23, "band_gap_eV": 0.0, "states_at_fermi_level_per_eV_per_atom": 0.63, "unenhanced_sommerfeld_coefficient_mJ_per_K2_per_mol_of_atoms": 1.49, "density_g_per_cm3": 9.31, "volume_Å3_per_atom": 24.03, "magnetic_order": "none", "formation_energy_with_spin_orbit_eV_per_atom": -0.917, "band_gap_with_spin_orbit_eV": 0.0, "states_at_fermi_level_with_spin_orbit_per_eV_per_atom": 0.63, "dimensions_of_bonding": 3, "is_polar": false, "nearest_neighbours_Å": {"Pd–Pt": 2.74, "Pd–Pd": 2.76, "La–Pd": 2.93, "La–Pt": 3.02}, "neighbours": {"La1": "4 Pt at 3.05 Å, 6 Pd (4 at 3.38 and 2 at 3.52 Å) and 2 La at 3.90 Å", "La2": "7 Pd at 3.00 to 3.37 Å, 3 Pt (2 at 3.02 and 1 at 3.40 Å) and 3 La (1 at 3.77, 1 at 3.86 and 1 at 3.90 Å)", "La3": "5 Pd (2 at 2.93, 1 at 3.01 and 2 at 3.02 Å), 1 Pt at 3.20 Å and 4 La (1 at 3.77, 1 at 3.86 and 2 at 3.88 Å) [2 more Pd at 3.63 Å]", "Pd1": "4 Pd (2 at 2.76 and 2 at 3.38 Å, the nearest two 180° apart) and 4 La at 3.16 Å", "Pd2": "2 Pt at 2.74 Å, 1 Pd at 2.76 Å and 6 La (4 at 2.93 to 3.00 and 2 at 3.37 to 3.52 Å)", "Pd3": "1 Pt at 2.77 Å, 7 La at 3.01 to 3.38 Å and 1 Pd at 3.38 Å", "Pt": "3 Pd (2 at 2.74 and 1 at 2.77 Å) and 6 La at 3.02 to 3.40 Å"}, "lowest_mixture_of_other_formulas": [{"formula": "La3Pd5", "space_group": "Fdd2", "share_of_atoms": 0.667, "formation_energy_eV_per_atom": -0.879, "structure_is_by_analogy": true}, {"formula": "LaPt", "space_group": "Cmcm", "share_of_atoms": 0.333, "formation_energy_eV_per_atom": -1.273, "structure_is_from": "the Materials Project"}], "energy_above_that_mixture_meV_per_atom": 78}, "notes_on_the_results": {"notes": ["DFT reaches this structure both by itself and after a learned potential has taken the relaxation's first steps. No distortion of lower symmetry was looked for, except any that an order of spins or orbitals brings, so the crystal may be unstable against one.", "No lower state came from starting with parallel or opposed spins."]}, "run_times": {"relaxation_and_ground_state": ["The learned potential PET-MAD, first guess at the structure, which DFT may not use (12 atoms): 14 s on 4 vCPUs (Intel Xeon).", "Our DFT code, r²SCAN single point, 4 runs (12 atoms): from 21 s (120 k-points, light settings) to 25 s (144 k-points, light settings) on 4 vCPUs (Intel Xeon), summing to 94 s.", "Our DFT code, r²SCAN single point, 10 runs: from 15 s to 53 s (both of those: 12 atoms, 120 k-points, spin-polarised, light settings) on 16 vCPUs (Intel Xeon), summing to 4.2 min.", "Our DFT code, r²SCAN relaxation, 2 runs (12 atoms): 9 s (60 k-points, 4 steps) and 50 s (160 k-points, 8 steps) on 16 vCPUs (Intel Xeon).", "Our DFT code, r²SCAN single point with band energies (12 atoms, 180 k-points, bands at 225 k-points): 1.8 min on 16 vCPUs (Intel Xeon).", "Our DFT code, r²SCAN single point with density of states (12 atoms, 81 k-points, 648-point k-mesh for the density of states): 15 s on 16 vCPUs (Intel Xeon).", "Our DFT code, r²SCAN+SOC single point with density of states (12 atoms, 81 k-points, 648-point k-mesh for the density of states): 2.0 min on 16 vCPUs (Intel Xeon).", "Together these used 2.6 vCPU-hours."]}}